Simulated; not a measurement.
{"title": "Li dissolved in Ni₃Si", "series": ["Guests in Ni₃Si, between the sites", "Guests in Ni₃Si, on the Ni site", "Guests in Ni₃Si, on the Si site", "Li in silicides, between the sites", "Li in silicides, on a metal's site", "Li in silicides, on a non-metal's site"], "method": "Plane-wave PAW DFT in our DFT code, in a neutral periodic cell of the ideal crystal, of fixed size, at 0 K, with no zero-point energy or spin–orbit coupling. The learned potential PET-MAD-S 1.6 proposed starting structures, and gives none of the values. r²SCAN relaxed them with quicker settings: a 2×2×2 k-mesh, a smearing of 0.2 eV, coarser grids, larger cores for a host's late metals, and plane waves that fade out around 390 eV. r²SCAN's energies are single points at those structures, on a 7×7×7 mesh (interpolated from a coarser one) with that cutoff at 510 eV and a search for lower electronic and magnetic states, and are extrapolated from a smearing of 0.1 eV to none. PBEsol, RPBE and optB86b-vdW gave single points on the coarse mesh, with spin only where r²SCAN has moments and with those structures stretched to each one's own lattice, and take r²SCAN's correction for the mesh.", "definitions": "A solution energy is that of putting one guest atom in the crystal, and is positive where that costs energy. The guest comes from body-centred cubic Li. A removed host atom goes to a reservoir at either of two limits. Each is where the host meets that pure element (face-centred cubic Ni; diamond-cubic Si) or, if that comes first, where the other element's vacancies cost nothing. Each method has its own limits, which are named as in r²SCAN. These are outer bounds, which ignore antisites, the host's other compounds and any that the guest would form. A relaxation volume is by how much the defect would swell a free crystal, from the cell's pressure. The strain energy is roughly what that swelling would take off the solution energy, and hasn't been taken off. A route's highest saddle includes the making of any vacancy, and so is its activation energy in equilibrium, along its easiest direction. Routes and sites that aren't listed aren't compared, and may be lower.", "known_errors": "These solution energies haven't been checked against measurements. Interstitials' barriers in compounds haven't been checked against measurements. In compounds, activation energies were on average 51% off the measured ones, and 9 of 10 were too high. That misses our mark for the values. In tests, a final mesh 1.6 times as dense moved 9 solution energies by 0.03 eV on average (0.9% of their size, and 0.06 eV at most). Cells of twice the size moved 15 solution energies by 0.05 eV on average (1.4% of their size, and 0.19 eV at most). VASP in our DFT code's place moved 9 solution energies by 0.01 eV on average (0.3% of their size, and 0.03 eV at most).", "doubts": ["Some of these results are doubtful; see the notes after them."], "host": {"name": "Ni₃Si", "structure": "Cu₃Au type", "space_group": "Pm-3m (221)", "r²SCAN lattice constants, Å": [3.464, 3.464, 3.464], "r²SCAN bulk modulus, GPa": 240, "supercell": "108 sites, at least 10.39 Å from their images", "formation energy, eV per atom": {"r²SCAN": -0.43, "PBEsol": -0.53, "RPBE": -0.43, "optB86b-vdW": -0.45}, "r²SCAN mean Bader charges, e": {"Ni": -0.16, "Si": 0.47}, "r²SCAN chemical potentials, in eV from the pure elements'": {"Ni-rich": {"Ni": 0.0, "Si": -1.74}, "Si-rich": {"Ni": -0.58, "Si": 0.0}}}, "sites": {"on the Ni site": {"solution energy, eV": {"against pure Ni": {"r²SCAN": 0.35, "PBEsol": 0.4, "RPBE": 0.27, "optB86b-vdW": 0.28}, "Ni-rich": {"r²SCAN": 0.35, "PBEsol": 0.4, "RPBE": 0.27, "optB86b-vdW": 0.28}, "Si-rich": {"r²SCAN": -0.23, "PBEsol": -0.31, "RPBE": -0.29, "optB86b-vdW": -0.32}}, "agreement": "r²SCAN, PBEsol, RPBE and optB86b-vdW put its value against pure Ni from 0.27 to 0.40 eV, a spread of 37% of r²SCAN's value.", "in r²SCAN": {"guest's nearest atoms' distances, Å": {"Ni": [2.42, 2.42, 2.42, 2.42, 2.42, 2.42, 2.42, 2.42], "Si": [2.51, 2.51, 2.51, 2.51]}, "guest's Bader charge, e": 0.82, "guest's Bader volume, Å³": 2.6, "guest's moment, μB": 0.0, "relaxation volume, Å³": 0.3, "those distances in the perfect crystal, Å": {"Si": [2.45, 2.45, 2.45, 2.45], "Ni": [2.45, 2.45, 2.45, 2.45, 2.45, 2.45, 2.45, 2.45]}, "guest's distance from the site, Å": 0.0, "largest move of a host atom, Å": 0.06, "strain energy of the fixed cell, eV": 0.0, "atoms around the guest (x y z from it, Å)": "Ni -1.73 0.00 1.69; Ni 1.73 0.00 1.69; Ni -1.73 0.00 -1.69; Ni 0.00 -1.73 -1.69; Ni 0.00 -1.73 1.69; Ni 1.73 0.00 -1.69; Ni 0.00 1.73 -1.69; Ni 0.00 1.73 1.69; Si 1.78 -1.78 0.00; Si -1.78 -1.78 0.00; Si -1.78 1.78 0.00; Si 1.78 1.78 0.00; Ni 0.00 0.00 3.43; Ni 0.00 0.00 -3.43; Ni -3.47 0.00 0.00; Ni 0.00 -3.47 0.00; Ni 3.47 0.00 0.00; Ni 0.00 3.47 0.00"}}, "on the Si site": {"solution energy, eV": {"against pure Si": {"r²SCAN": 1.97, "PBEsol": 2.32, "RPBE": 1.8, "optB86b-vdW": 1.95}, "Ni-rich": {"r²SCAN": 0.23, "PBEsol": 0.21, "RPBE": 0.1, "optB86b-vdW": 0.15}, "Si-rich": {"r²SCAN": 1.97, "PBEsol": 2.32, "RPBE": 1.8, "optB86b-vdW": 1.95}}, "agreement": "r²SCAN, PBEsol, RPBE and optB86b-vdW put its value against pure Si from 1.80 to 2.32 eV, a spread of 26% of r²SCAN's value.", "in r²SCAN": {"guest's nearest atoms' distances, Å": {"Ni": [2.48, 2.48, 2.48, 2.48, 2.48, 2.48, 2.48, 2.48, 2.48, 2.48, 2.48, 2.48]}, "guest's Bader charge, e": 0.83, "guest's Bader volume, Å³": 2.7, "guest's moment, μB": -0.01, "relaxation volume, Å³": 0.7, "those distances in the perfect crystal, Å": {"Ni": [2.45, 2.45, 2.45, 2.45, 2.45, 2.45, 2.45, 2.45, 2.45, 2.45, 2.45, 2.45]}, "guest's distance from the site, Å": 0.0, "largest move of a host atom, Å": 0.05, "strain energy of the fixed cell, eV": 0.0, "atoms around the guest (x y z from it, Å)": "Ni -1.75 -1.75 0.00; Ni 0.00 -1.75 -1.75; Ni 0.00 -1.75 1.75; Ni 1.75 -1.75 0.00; Ni -1.75 0.00 -1.75; Ni -1.75 0.00 1.75; Ni 0.00 1.75 1.75; Ni -1.75 1.75 0.00; Ni 1.75 0.00 -1.75; Ni 1.75 0.00 1.75; Ni 0.00 1.75 -1.75; Ni 1.75 1.75 0.00; Si 0.00 -3.42 0.00; Si 0.00 0.00 3.42; Si -3.42 0.00 0.00; Si 0.00 0.00 -3.42; Si 3.42 0.00 0.00; Si 0.00 3.42 0.00"}}, "added, as an interstitial": {"solution energy, eV": {"r²SCAN": 3.71, "PBEsol": 3.62, "RPBE": 3.21, "optB86b-vdW": 3.31}, "agreement": "r²SCAN, PBEsol, RPBE and optB86b-vdW put it from 3.21 to 3.71 eV, a spread of 13% of r²SCAN's value.", "in r²SCAN": {"form": "The guest lies off the sites, 1.09 Å from the nearest. Empty or shared site: Ni (1.1 Å from the guest). An atom of Ni lies off the sites, 1.88 Å from the guest.", "guest's nearest atoms' distances, Å": {"Ni": [1.88, 2.07, 2.07, 2.28], "Si": [2.15, 2.15]}, "guest's Bader charge, e": 0.77, "guest's Bader volume, Å³": 2.2, "guest's moment, μB": 0.0, "relaxation volume, Å³": 13.8, "atoms around the guest (x y z from it, Å)": "Ni 0.00 1.88 0.00; Ni -1.94 -0.70 0.00; Ni 1.94 -0.70 0.00; Si 0.00 -0.76 2.02; Si 0.00 -0.76 -2.02; Ni 0.00 -2.28 0.00; Ni -1.65 1.07 1.69; Ni -1.65 1.07 -1.69; Ni 1.66 1.07 1.69; Ni 1.66 1.07 -1.69; Ni -1.73 -2.39 1.75; Ni 1.73 -2.39 1.75; Ni -1.73 -2.39 -1.75; Ni 1.73 -2.39 -1.75; Si 0.00 2.92 1.90; Si 0.00 2.92 -1.90", "strain energy of the fixed cell, eV": 0.13}}}, "compared": {"Ni-rich": {"lowest of these sites": {"r²SCAN": "Si site", "PBEsol": "Si site", "RPBE": "Si site", "optB86b-vdW": "Si site"}, "each route's highest saddle over the guest on its lowest site, eV": {"as an interstitial": {"r²SCAN": 3.79, "PBEsol": 3.75, "RPBE": 3.33, "optB86b-vdW": 3.43}, "by Ni vacancies": {"r²SCAN": 2.7, "PBEsol": 2.88, "RPBE": 2.41, "optB86b-vdW": 2.57}}, "lowest of these routes": {"r²SCAN": "by Ni vacancies", "PBEsol": "by Ni vacancies", "RPBE": "by Ni vacancies", "optB86b-vdW": "by Ni vacancies"}}, "Si-rich": {"lowest of these sites": {"r²SCAN": "Ni site", "PBEsol": "Ni site", "RPBE": "Ni site", "optB86b-vdW": "Ni site"}, "each route's highest saddle over the guest on its lowest site, eV": {"as an interstitial": {"r²SCAN": 4.25, "PBEsol": 4.27, "RPBE": 3.73, "optB86b-vdW": 3.89}, "by Ni vacancies": {"r²SCAN": 2.01, "PBEsol": 1.99, "RPBE": 1.67, "optB86b-vdW": 1.83}}, "lowest of these routes": {"r²SCAN": "by Ni vacancies", "PBEsol": "by Ni vacancies", "RPBE": "by Ni vacancies", "optB86b-vdW": "by Ni vacancies"}}}, "notes_on_the_results": {"doubts": ["The route by Ni vacancies has doubts, which its own record lists."]}, "run_times": ["r²SCAN relaxation of the perfect supercell, in our DFT code (108 atoms): 38 s on 16 vCPUs (AMD EPYC).", "r²SCAN single points at the full cutoff, on the fine mesh with a search for lower electronic states, and on the coarse mesh, in our DFT code, 7 runs (108 to 109 atoms): 60 to 99 s each on one H100.", "single points in PBEsol, RPBE, optB86b-vdW, in our DFT code, 4 runs (108 to 109 atoms): 13 to 62 s each on one H100.", "relaxations of a reference crystal or molecule in each functional, in our DFT code, 8 runs (1 to 8 atoms): 4 to 20 s each on 8 vCPUs (AMD EPYC).", "a search for single sites' forms with the learned potential PET-MAD-S 1.6, which only proposes structures, 2 runs (108 atoms): 78 to 104 s each on 4 vCPUs (AMD EPYC).", "r²SCAN relaxations of one site, in our DFT code, 2 runs (108 atoms): 78 to 101 s each on 8 vCPUs (Intel Xeon 6975P-C, Intel Xeon Platinum 8488C).", "a search for forms and paths with the learned potential PET-MAD-S 1.6, which only proposes structures (109 atoms): 1,708 s on 8 vCPUs (AMD EPYC).", "a stretch of the search for the lowest path, which is many r²SCAN relaxations and elastic bands, in our DFT code (109 atoms): 322 s on one H100."]}